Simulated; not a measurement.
{"formula": "Ca3Zn2Ge2", "space_group": "C2/m", "property": "relaxed structure and formation energy", "method": {"name": "r²SCAN", "program": "dft", "known_error": "On alloys and other crystals with few anions or none in our tests, it missed measured formation enthalpies by 0.05 eV per atom and volumes by 1.5% on average. Its competing phases and elements may have used any of our builds. Put on one zero, their energies agreed within 0.13 meV per atom in nine of ten, but about one magnetic run in fifty ended in another state."}, "notes": ["A learned potential took the relaxation's first steps, and DFT finished it. No distortion of lower symmetry was looked for, except any that an order of spins or orbitals brings, so the crystal may be unstable against one.", "The hull is built from a list of measured and predicted phases of these elements, in the same method. Most of those were relaxed by a learned potential and then loosely by DFT, which in a few left the potential's cell as it was.", "The states at the Fermi level are averaged over about 0.1 eV.", "A label such as Ca1 counts that element's sites, in the structure's order.", "The formation energy is relative to fcc Ca, hcp Zn and diamond Ge.", "Our list of phases has no other structure of this formula, so none was compared."], "values": {"formation_energy_eV_per_atom": -0.544, "energy_above_hull_meV_per_atom": 65, "cohesive_energy_eV_per_atom": 2.97, "band_gap_eV": 0.0, "states_at_fermi_level_per_eV_per_atom": 0.36, "unenhanced_sommerfeld_coefficient_mJ_per_K2_per_mol_of_atoms": 0.86, "density_g_per_cm3": 4.04, "volume_Å3_per_atom": 23.26, "magnetic_order": "none", "dimensions_of_bonding": 3, "is_polar": false, "nearest_neighbours_Å": {"Zn–Ge": 2.54, "Ca–Zn": 3.02}, "neighbours": {"Ca1": "6 Zn (4 at 3.18 and 2 at 3.20 Å), 4 Ge at 3.19 Å and 2 Ca at 3.68 Å", "Ca2": "3 Zn (1 at 3.02 and 2 at 3.14 Å), 5 Ge (2 at 3.08, 1 at 3.14 and 2 at 3.21 Å) and 4 Ca (1 at 3.42, 2 at 3.64 and 1 at 3.68 Å)", "Zn": "1 Ge at 2.54 Å, 2 Zn at 2.60 Å and 6 Ca at 3.02 to 3.20 Å", "Ge": "1 Zn at 2.54 Å, 1 Ge at 2.72 Å (Zn–Ge–Ge 102°) and 7 Ca at 3.08 to 3.21 Å"}, "lowest_mixture_of_other_formulas": [{"formula": "CaZnGe", "space_group": "P6_3/mmc", "share_of_atoms": 0.571, "formation_energy_eV_per_atom": -0.624, "structure_is_from": "the Materials Project"}, {"formula": "Ca2Ge", "space_group": "Pnma", "share_of_atoms": 0.286, "formation_energy_eV_per_atom": -0.723, "structure_is_from": "the Materials Project"}, {"formula": "CaZn2", "space_group": "Imma", "share_of_atoms": 0.143, "formation_energy_eV_per_atom": -0.318, "structure_is_from": "the Materials Project"}], "energy_above_that_mixture_meV_per_atom": 65}, "structure": {"cell": {"a": 10.743, "b": 4.52, "c": 7.085, "beta": 108.78}, "sites": [["Ca", "2a", 0, 0, 0], ["Ca", "4i", 0.166, 0, 0.6197], ["Zn", "4i", 0.3085, 0, 0.063], ["Ge", "4i", 0.4673, 0, 0.6699]], "relaxed_in": "r²SCAN", "before_relaxation": {"source": "a calculated one from the Alexandria database", "space_group": "C2/m", "cell": {"a": 10.84, "b": 4.573, "c": 7.031, "beta": 108.2}, "sites": [["Ca", "2a", 0, 0, 0], ["Ca", "4i", 0.1646, 0, 0.6165], ["Zn", "4i", 0.3091, 0, 0.0628], ["Ge", "4i", 0.4646, 0, 0.6723]]}}, "notes_on_the_results": {"notes": ["No moments survive from a start with parallel spins."]}, "run_times": {"relaxation_and_ground_state": ["The learned potential PET-MAD, first guess at the structure, which DFT may not use (7 atoms): 14 s on 4 vCPUs (AMD EPYC).", "r²SCAN single point, 3 runs (7 atoms): from 11 s (72 k-points, spin-polarised) to 18 s (240 k-points, spin-polarised, light settings) on 4 vCPUs (AMD EPYC), summing to 41 s.", "r²SCAN single point (7 atoms, 576 k-points): 12 s on 16 vCPUs (AMD EPYC).", "r²SCAN relaxation, 2 runs (7 atoms): 11 s (240 k-points, 5 steps) and 18 s (576 k-points, 4 steps) on 16 vCPUs (AMD EPYC).", "r²SCAN single point with band energies (7 atoms, 288 k-points, bands at 369 k-points): 9 s on 16 vCPUs (AMD EPYC).", "Together these used 17 vCPU-minutes."]}}